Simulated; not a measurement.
{"formula": "MnSiO3", "space_group": "P2_1/c", "property": "altermagnetism and spin splitting", "method": {"name": "r²SCAN+U (U = 1.7 eV on Mn)", "program": "dft", "known_error": "Its classing of a given order agreed with a second analysis for all 137 antiferromagnets in our tests, so it is as sure as the calculated order and structure."}, "notes": ["The remaining notes are on the crystal's structure and ground state.", "The measured crystal that matches it was made under high pressure, and may be only metastable at normal pressure.", "In our tests on oxides of divalent Mn or Ni, the gap in r²SCAN with a U was mostly too narrow, by up to 1.8 eV.", "r²SCAN+U can choose the wrong magnetic order, or give one to a crystal that really has none."], "values": {"is_altermagnet": false, "largest_spin_moment_within_a_sphere_μB": 4.23, "best_other_order_less_best_altermagnet_meV_per_magnetic_atom": -0.7}, "structure": {"cell": {"a": 9.616, "b": 9.234, "c": 5.318, "beta": 102.89}, "sites": [["Mn", "4e", 0.2481, 0.0122, 0.4797], ["Mn", "4e", 0.249, 0.649, 0.4836], ["Si", "4e", 0.0505, 0.1653, 0.8004], ["Si", "4e", 0.4552, 0.1628, 0.2414], ["O", "4e", 0.1013, 0.213, 0.1081], ["O", "4e", 0.1225, 0.6593, 0.77], ["O", "4e", 0.1297, 0.0182, 0.7548], ["O", "4e", 0.3722, 0.6615, 0.1945], ["O", "4e", 0.3801, 0.0071, 0.2187], ["O", "4e", 0.3968, 0.2404, 0.4792]], "relaxed_in": "r²SCAN+U (U = 1.7 eV on Mn)", "starting_structure": "a measured one from the Crystallography Open Database"}, "ground_state": {"method": "r²SCAN+U", "program": "dft", "energy_above_hull_meV_per_atom": 0, "magnetic_order": "antiferromagnetic"}, "notes_on_the_results": {"notes": ["In the calculated order, spins are opposed in all of the Mn1–Mn2 pairs at 3.03 Å and in all at 3.06 Å. An element's sites are numbered as they come in the structure. The real crystal's pattern can be another.", "It isn't an altermagnet, since an inversion takes one spin's atoms to the other's, which makes the two spins' bands the same at every k-point. Of the orders that were searched, the best altermagnet lies 0.7 meV per Mn higher. That compares the best order of each sort on the structure and k-points of the search's rougher runs, and so leaves out what each gains by relaxing."]}}